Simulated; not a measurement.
{"formula": "Cu3V2F12·12H2O", "space_group": "P-1", "property": "orbital make-up of the electronic states", "method": {"name": "r²SCAN+U (U = 1 eV on V), with Löwdin's projections of the states", "program": "our DFT code", "known_error": "In our tests on eleven compounds of Cr to Ni, VASP's U, which acts on other orbitals than our DFT code's, gave the d states 1 to 9 points more of the valence edge, in one made the lowest empty state another band's, and moved the d states' centre up by up to 0.4 eV and the anion's p down by up to 0.6 in the five where those were compared, while another choice of orbitals often changes a share by 10 to 60% of itself."}, "notes": ["Our DFT code projects the states on free atoms' orbitals, made orthogonal by Löwdin's method, and our own script averages over energy, so counts and shares are approximate.", "The remaining notes are on the crystal's structure and ground state.", "r²SCAN+U can choose the wrong magnetic order, or give one to a crystal that really has none."], "caution": "The crystal's structure or ground state is in some doubt; see the notes after the results.", "values": {"filled_shells": null, "shares_of_the_band_edges_percent": null}, "structure": {"cell": {"a": 7.455, "b": 7.535, "c": 8.069, "alpha": 88.41, "beta": 90, "gamma": 86.58}, "sites": [["Cu", "1a", 0, 0, 0], ["Cu", "1e", 0.5, 0.5, 0], ["Cu", "1f", 0.5, 0, 0.5], ["V", "1d", 0.5, 0, 0], ["V", "1g", 0, 0.5, 0.5], ["O", "2i", 0.0105, 0.7586, 0.9083], ["O", "2i", 0.096, 0.923, 0.2155], ["O", "2i", 0.2546, 0.0194, 0.5805], ["O", "2i", 0.262, 0.466, 0.8989], ["O", "2i", 0.4037, 0.4252, 0.216], ["O", "2i", 0.4669, 0.7492, 0.4508], ["H", "2i", -0.0047, 0.7593, 0.787], ["H", "2i", 0.1027, 0.794, 0.2401], ["H", "2i", 0.1118, 0.674, 0.9336], ["H", "2i", 0.1706, 0.1043, 0.5207], ["H", "2i", 0.2181, 0.9646, 0.2273], ["H", "2i", 0.221, 0.3484, 0.9265], ["H", "2i", 0.2514, 0.0493, 0.6986], ["H", "2i", 0.2658, 0.4741, 0.7756], ["H", "2i", 0.2864, 0.4841, 0.2416], ["H", "2i", 0.3781, 0.6838, 0.5123], ["H", "2i", 0.392, 0.2953, 0.223], ["H", "2i", 0.4266, 0.333, 0.5569], ["F", "2i", 0.0477, 0.2654, 0.4188], ["F", "2i", 0.0848, 0.5892, 0.2896], ["F", "2i", 0.2542, 0.4947, 0.5835], ["F", "2i", 0.2786, 0.0953, 0.8948], ["F", "2i", 0.3958, 0.7787, 0.0301], ["F", "2i", 0.4011, 0.0776, 0.2217]], "relaxed_in": "r²SCAN+U (U = 1 eV on V)", "starting_structure": "a measured one from the Crystallography Open Database"}, "ground_state": {"method": "r²SCAN+U", "program": "our DFT code", "energy_above_hull_meV_per_atom": 0, "magnetic_order": "ferrimagnetic", "kind_of_order_is_decided_in_this_method": false}, "notes_on_the_results": {"notes": ["A run for this analysis departs from the ground state's: a moment differs by 1.51 μB. So one of the two isn't converged, or they are in different states. For that reason its figures, which follow, don't count as the crystal's values. Filled states per atom, of the shells that this analysis covers, with their centre, and in brackets their mean energies around the 10% and the 90% mark: Cu 3d, 9.2 electrons at −3.01 eV (−5.84 to −1.67); V 3d, 2.9 electrons at −2.48 eV (−5.97 to −0.09); O 2p, 5.0 electrons at −6.25 eV (−9.54 to −3.19); H 1s, 0.3 electrons at −9.05 eV (−9.74 to −6.38); F 2p, 5.7 electrons at −4.87 eV (−6.28 to −3.80). Energies are from the valence-band top, and states are counted down to −12 eV. A shell may have gaps between its marks, and a little weight in a distant band can pull either one far out. The U lowers the filled states of the shell that it acts on and raises the empty ones, so these figures depend on its size.", "A run for this analysis departs from the ground state's: a moment differs by 1.51 μB. So one of the two isn't converged, or they are in different states. For that reason its figures, which follow, don't count as the crystal's values. States within 0.3 eV of the valence-band top: 80% V 3d, 17% F 2p, 1% Cu 3d and 1% O 2p. The highest filled state itself is 77% V 3d, 19% F 2p, 2% Cu 3d and 1% O 2p. States within 0.3 eV of the conduction-band bottom: 70% Cu 3d, 24% O 2p, 1% H 1s and 5% in other orbitals. The lowest empty state itself is 70% Cu 3d, 24% O 2p, 1% H 1s and 5% in other orbitals. The analysis covers only Cu 3d, V 3d, O 2p, H 1s and F 2p, so any other shell, such as the s of Cu and V, counts among the other orbitals, however large its part. The other spin's edge lies 1.59 eV below the top and 2.24 eV above the bottom. The top and the bottom have the same spin. The U lowers the filled states of the shell that it acts on and raises the empty ones, so these figures depend on its size.", "The remaining notes are on the crystal's structure and ground state.", "The magnetic order is undecided, since the lowest states are too close to rank with confidence.", "The electrons with a U may settle in several states, and this is the lowest that a search found in this cell.", "The crystal has moments on Cu, which has no U, and in our tests on such compounds the gap in r²SCAN+U was typically a third of HSE06's."]}, "run_times": {"this_property": ["Our DFT code, r²SCAN+U single point with density of states, with its SCF unconverged, 2 runs (53 atoms, 448-point k-mesh for the density of states, spin-polarised): 6.1 min (4×4×4 k-mesh) and 17 min (180 k-points) on 16 vCPUs (AMD EPYC).", "Our DFT code, r²SCAN+U single point with density of states, 2 runs (53 atoms, 448-point k-mesh for the density of states, spin-polarised): 6.9 min (4×4×4 k-mesh) and 19 min (180 k-points) on 32 vCPUs (AMD EPYC).", "Together these used 20 vCPU-hours."]}}